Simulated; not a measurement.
{"formula": "NaTl3Mn2Br9", "space_group": "P-3m1", "property": "band gap", "method": {"name": "HSE06, without phonons or spin–orbit coupling", "program": "dft", "known_error": "In our tests HSE06 and r²SCAN disagreed on which magnets are half-metals, as on Co₂MnSi and Co₂FeSi, and we have no test of one spin's gap against measurement."}, "notes": ["HSE06 exaggerates a metal's splitting of the spins, and can make a half-metal of one that really has no such gap, or no moments.", "The calculation keeps the crystal's symmetry, so it could miss a gap that needs orbitals or charges to order, or atoms to pair.", "The remaining notes are on the crystal's structure and ground state.", "r²SCAN+U+rVV10 can choose the wrong magnetic order, or give one to a crystal that really has none."], "caution": "The crystal's structure or ground state is in some doubt; see the notes after the results.", "values": {"band_gap_eV": 0.0, "gap_of_one_spin_eV": 4.38, "sizes_of_the_largest_moments_within_atomic_spheres_μB": {"Mn": 4.29}}, "structure": {"cell": {"a": 7.455, "c": 9.208}, "sites": [["Na", "1a", 0, 0, 0], ["Tl", "1b", 0, 0, 0.5], ["Tl", "2d", "1/3", "2/3", 0.1372], ["Mn", "2d", "1/3", "2/3", 0.6654], ["Br", "3f", 0.5, 0, 0.5], ["Br", "6i", 0.1711, 0.8289, 0.8218]], "relaxed_in": "r²SCAN+U+rVV10 (U = 1.7 eV on Mn)", "starting_structure": "a calculated one from the Alexandria database"}, "ground_state": {"method": "r²SCAN+U+rVV10", "program": "dft", "energy_above_hull_meV_per_atom": 79, "band_gap_eV": 0.0, "band_gap_with_spin_orbit_eV": 0.0, "magnetic_order": "ferromagnetic"}, "notes_on_the_results": {"notes": ["It is a half-metal in HSE06: the minority spin has a gap of 4.38 eV, with the Fermi level about 0.8 eV above the gap's lower edge.", "In r²SCAN+U+rVV10 it is a half-metal too.", "The remaining notes are on the crystal's structure and ground state.", "The crystal's relaxation moved far from the starting structure.", "The ground state's Fermi level lies about 0.3 eV below a gap of about 2.9 eV, with 1 hole between them for every 15 atoms.", "The crystal comes out as a metal with its U, which suits insulators: a U favours moments, and an order of charges or orbitals that would open a gap can be missed."]}, "run_times": {"this_property": ["HSE06 single point with band energies (15 atoms, 36 k-points, bands at 3 k-points, spin-polarised): 45 s on 16 vCPUs (AMD EPYC).", "HSE06 single point with band energies (15 atoms, 36 k-points, bands at 3 k-points, spin-polarised): 29 s on 32 vCPUs (AMD EPYC).", "PBEsol+U single point, 2 runs (15 atoms, 9 k-points, spin-polarised): 4 s each on 4 vCPUs (AMD EPYC).", "PBEsol+U search for the lowest filling of the orbitals (15 atoms, 9 k-points, spin-polarised, light settings): 3 s on 4 vCPUs (AMD EPYC).", "Together these used 28 vCPU-minutes."]}}